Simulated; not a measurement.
{"formula": "Cs2MgZn2S4", "space_group": "C2/m", "property": "effective masses", "method": {"name": "r²SCAN+rVV10 without spin–orbit coupling or phonons, as the bare bands' conductivity masses, averaged over each edge's carriers at 300 K", "program": "The DFT code and BoltzTraP2 26.3.1", "known_error": "In our tests against HSE06 with spin–orbit coupling, r²SCAN's mean masses were 8% off for the electrons of 12 semiconductors and 13% off for the holes of nine, which were mostly too light."}, "notes": ["A carrier's mass is the harmonic mean over directions.", "The distance to the next band is the least at one k-point, among the states within 0.1 eV of the edge.", "The remaining notes are on the crystal's structure and ground state.", "The gap in r²SCAN+rVV10 is typically 20 to 30% too narrow, by our tests."], "structure": {"cell": {"a": 15.128, "b": 3.876, "c": 7.875, "beta": 106.9}, "sites": [["Cs", "4i", 0.1293, 0, 0.5391], ["Mg", "2a", 0, 0, 0], ["Zn", "4i", 0.3301, 0, 0.0221], ["S", "4i", 0.2031, 0, 0.1571], ["S", "4i", 0.4775, 0, 0.2051]], "relaxed_in": "r²SCAN+rVV10", "starting_structure": "a calculated one from the Alexandria database"}, "values": {"electron_mass_mₑ": 0.53, "electron_masses_by_direction_mₑ": {"along b": 0.36, "at 8° from c": 0.66, "at 8° from the normal to the bc plane": 0.74}, "electron_density_of_states_mass_mₑ": 0.74, "effective_density_of_conduction_states_at_300_K_per_cm3": 1.6e+19, "conduction_bottom_at": "Γ", "distance_to_the_next_conduction_band_eV": 0.31, "hole_mass_mₑ": 1.3, "hole_masses_by_direction_mₑ": {"at 21° from [10−1]": 0.64, "at 16° from [101]": 2.3, "along b": 3.7}, "hole_density_of_states_mass_mₑ": 2.7, "effective_density_of_valence_states_at_300_K_per_cm3": 1.1e+20, "valence_top_at": "Γ", "distance_to_the_next_valence_band_eV": 0.0}, "ground_state": {"method": "r²SCAN+rVV10", "program": "dft", "energy_above_hull_meV_per_atom": 30, "magnetic_order": "none"}, "run_times": {"this_property": ["r²SCAN+rVV10 single point with band energies, 5 runs (9 atoms, 48 k-points): from 8 s (bands at 80 k-points) to 14 s (bands at 320 k-points) on 16 vCPUs (Intel Xeon), summing to 57 s.", "r²SCAN+rVV10 single point with band energies (9 atoms, 48 k-points, bands at 1 k-point): 11 s on 4 vCPUs (Intel Xeon).", "BoltzTraP2, band interpolation and Boltzmann transport (9 atoms, 6 bands, 585 irreducible k-points): 8 s on 4 vCPUs (AMD EPYC).", "Together these used 16 vCPU-minutes."]}}